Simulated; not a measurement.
{"formula": "Nb3Ge2", "space_group": "P4/mbm", "property": "optical response and colour of a metal", "method": {"name": "r²SCAN", "program": "dft", "known_error": "In our tests on 21 metals, its reflectance near 633 nm missed the measured one by 4 percentage points in the median, but by 19 to 28 in copper, TiN and AuAl₂, and in an earlier test by 38 in VN."}, "notes": ["The spectrum is that of independent particles, without local fields or spin–orbit coupling. The free electrons' damping isn't calculated, but taken as 0.1 eV. The transitions between bands are smeared by 0.1 eV, and their lifetimes, which would smooth peaks and dips, are left out.", "A reflectance is a flat surface's at normal incidence, and the colour is that of its mirror reflection in daylight. They and ε are means over polarisations. The film is free-standing and has that mean ε, and the sunlight is AM1.5G. The sphere is far smaller than the wavelength, and a value for a range is a mean over photon energy.", "The lowest plasmon is taken as the first energy at which ε₁ rises through zero with an ε₂ under 2, or under 5 if that zero is sharp. The strongest peak of energy loss can lie far higher. Over 8 eV ε₁ often grazes zero, so the plasmon can be many eV wide, and another zero could have counted. Its energy hasn't been tested against measurement."], "values": {"unscreened_plasma_energy_of_free_electrons_eV": 3.74, "least_unscreened_plasma_energy_over_polarisations_eV": 2.7, "polarisation_of_plasmon_and_onset": "across c", "lowest_plasmon_eV": 20.13, "interband_onset_eV": null, "reflectance_percent": {"450 nm": 47, "550 nm": 50, "633 nm": 56, "650 nm": 56}, "permittivity_at_633_nm": {"ε1": -1.3, "ε2": 21}, "interband_ε2": {"0.5 eV": 76, "0.75 eV": 46, "1 eV": 42, "1.25 eV": 34, "1.5 eV": 28, "2 eV": 20, "3 eV": 16, "5 eV": 12}, "plasmonic_quality_−ε1/ε2_at_633_nm": 0.06, "colour_CIELAB": {"L*": 77, "a*": 3, "b*": 4, "C*": 5}, "sunlight_absorbed_by_an_opaque_piece_percent": 42, "daylight_through_a_10_nm_film_percent": 25, "width_of_hyperbolic_range_eV": 0.0, "absorption_of_a_small_sphere_in_water_um2_per_um3": {"400 to 700 nm": 14, "700 to 1350 nm": 4.7}, "mean_interband_ε2_from_800_to_2500_nm": 42}, "structure": {"cell": {"a": 6.85, "c": 3.566}, "sites": [["Nb", "2a", 0, 0, 0], ["Nb", "4h", 0.1685, 0.6685, 0.5], ["Ge", "4g", 0.3673, 0.8673, 0]], "relaxed_in": "r²SCAN", "starting_structure": "a calculated one from the Open Quantum Materials Database"}, "ground_state": {"method": "r²SCAN", "program": "dft", "energy_above_hull_meV_per_atom": 42, "magnetic_order": "none"}, "notes_on_the_results": {"notes": ["The free electrons' plasma energy is 3.74 eV (4.2 across c and 2.7 along c). The plasmon is given for light polarised across c, where the crystal conducts best. That polarisation's ε₁ first rises through zero at 2.21 eV, but with an ε₂ of 18 that is too damped to count as a plasmon. The lowest zero that is sharp, or has little loss, is the plasmon at 20.13 eV.", "Up to 8 eV, the mean ε₂ of the transitions between bands has a local peak of 13 at 6.4 eV. For light polarised across c, the ε₂ of the transitions between bands is already over 1 at 0.3 eV, the lowest energy that is looked at, so no onset is given. A clear window, in which it stays under 1 just above the plasmon, is looked for only where the plasmon lies under 5 eV.", "At 633 nm, by axis, ε is −2.1 + 21i across c and 0.43 + 21i along c. Depending on the polarisation, it reflects 56% across c and 54% along c, a contrast of 2 points.", "The absorption of a small sphere of it in water has no strong, clear peak between 0.5 and 5 eV, but rises to 40 μm² per μm³ by 5 eV. The sphere's plasmon needs ε₁ near −3.5 and a small ε₂.", "From 5.43 eV to 6.32 eV, ε₁ is negative for one polarisation and positive for another, and that is the widest of several such stretches. But to count as hyperbolic it has to be larger in size than ε₂ in both, and no such range is 0.05 eV wide. Within that stretch it comes nearest at 5.53 eV, where ε is 1.2 + 11i across c and −1.5 + 13i along c."]}, "run_times": {"this_property": ["r²SCAN single point with independent-particle optics (10 atoms, 350 k-points, 81 empty bands): 19 min on 4 vCPUs (AMD EPYC)."]}}